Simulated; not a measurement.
{"formula": "SmZnGa", "space_group": "P6_3/mmc", "property": "optical response and colour of a metal", "method": {"name": "r²SCAN", "program": "our DFT code", "known_error": "In our tests on 21 metals, its reflectance near 633 nm missed the measured one by 4 percentage points in the median, but by 19 to 28 in copper, TiN and AuAl₂, and in an earlier test by 38 in VN."}, "notes": ["The spectrum is that of independent particles, without local fields or spin–orbit coupling. The free electrons' damping isn't calculated, but taken as 0.1 eV. The transitions between bands are smeared by 0.1 eV, and their lifetimes, which would smooth peaks and dips, are left out.", "A reflectance is a flat surface's at normal incidence, and the colour is that of its mirror reflection in daylight. They and ε are means over polarisations. The film is free-standing and has that mean ε, and the sunlight is AM1.5G. The sphere is far smaller than the wavelength, and a value for a range is a mean over photon energy. The dip is the lowest clear local minimum from 390 to 750 nm, and its place is only rough.", "The 4f electrons of Sm are held in the core, so every transition from or to them is missing.", "The lowest plasmon is taken as the first energy at which ε₁ rises through zero with an ε₂ under 2, or under 5 if that zero is sharp. The strongest peak of energy loss can lie far higher. Over 8 eV ε₁ often grazes zero, so the plasmon can be many eV wide, and another zero could have counted. Its energy hasn't been tested against measurement.", "The remaining notes are on the crystal's structure and ground state.", "A real form can lie above another if it is made at high pressure or temperature. DFT can also misrank two forms, as r²SCAN puts rutile above anatase, and hcp Co above bcc.", "Sm is calculated as trivalent, with its 4f electrons held in the core, so their moment and levels are left out. Its PAW file is pslibrary's, regenerated with an added f projector that was set by agreement with VASP."], "caution": "The crystal's structure or ground state is in some doubt; see the notes after the results.", "structure": {"cell": {"a": 4.395, "c": 7.563}, "sites": [["Sm", "2a", 0, 0, 0], ["Zn", "2c", "1/3", "2/3", 0.25], ["Ga", "2d", "1/3", "2/3", 0.75]], "relaxed_in": "r²SCAN", "starting_structure": "a calculated one from the Materials Project"}, "values": {"unscreened_plasma_energy_of_free_electrons_eV": 3.52, "least_unscreened_plasma_energy_over_polarisations_eV": 2.28, "polarisation_of_plasmon_and_onset": "across c", "lowest_plasmon_eV": 13.48, "interband_onset_eV": null, "reflectance_percent": {"450 nm": 36, "550 nm": 42, "633 nm": 48, "650 nm": 50}, "permittivity_at_633_nm": {"ε1": -1.8, "ε2": 12}, "dip_in_reflectance": {"wavelength_nm": 440, "reflectance_percent": 36}, "interband_ε2": {"0.5 eV": 113, "0.75 eV": 30, "1 eV": 19, "1.25 eV": 25, "1.5 eV": 22, "2 eV": 12, "3 eV": 11, "5 eV": 11}, "plasmonic_quality_−ε1/ε2_at_633_nm": 0.14, "colour_CIELAB": {"L*": 71, "a*": 3, "b*": 7, "C*": 7}, "sunlight_absorbed_by_an_opaque_piece_percent": 46, "daylight_through_a_10_nm_film_percent": 39, "width_of_hyperbolic_range_eV": 0.02, "absorption_of_a_small_sphere_in_water_um2_per_um3": {"400 to 700 nm": 18, "700 to 1350 nm": 6.7}, "mean_interband_ε2_from_800_to_2500_nm": 34}, "ground_state": {"method": "r²SCAN", "program": "our DFT code", "energy_above_hull_meV_per_atom": 23, "magnetic_order_without_4f_moments": "none"}, "notes_on_the_results": {"notes": ["The free electrons' plasma energy is 3.52 eV (4.0 across c and 2.3 along c). The plasmon is given for light polarised across c, where the crystal conducts best. That polarisation's ε₁ first rises through zero at 0.97 eV, but with an ε₂ of 16 that is too damped to count as a plasmon. The lowest zero that is sharp, or has little loss, is the plasmon at 13.48 eV.", "Up to 8 eV, the mean ε₂ of the transitions between bands has local peaks of 117 at 0.5 eV and 16 at 4.1 eV. For light polarised across c, the ε₂ of the transitions between bands is already over 1 at 0.3 eV, the lowest energy that is looked at, so no onset is given. A clear window, in which it stays under 1 just above the plasmon, is looked for only where the plasmon lies under 5 eV.", "At 633 nm, depending on the polarisation, it reflects 47% across c and 52% along c, a contrast of 5 points.", "Between 0.5 and 5 eV, a small sphere of it in water absorbs with its most prominent peak at 2.64 eV, where its cross-section for each volume is 21 μm² per μm³ and ε is −0.15 + 8.9i for the polarisation that absorbs most. By 5 eV that cross-section has risen further, to 53. The sphere's plasmon needs ε₁ near −3.5 and a small ε₂.", "From 3.27 eV to 4.27 eV, ε₁ is negative for one polarisation and positive for another, and that is the widest of several such stretches. But to count as hyperbolic it has to be larger in size than ε₂ in both, and no such range is 0.05 eV wide. Within that stretch it comes nearest at 4.04 eV, where ε is 4.1 + 18i across c and −2.5 + 11i along c.", "The remaining notes are on the crystal's structure and ground state.", "The crystal lies 23 meV per atom above another structure of this formula, one built by analogy with a form of ErZnGa, in space group P6_3mc."]}, "run_times": {"this_property": ["Our DFT code, r²SCAN single point with independent-particle optics (6 atoms, 600 k-points, 47 empty bands): 12 min on 4 vCPUs (AMD EPYC)."]}}